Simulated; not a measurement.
{"material": "amorphous SiO₂/largely crystalline HfO₂ with an oxide layer of 50% Al and 50% Dy", "family": "dipole layers between amorphous silica and largely crystalline hafnia", "design": {"dopant": "Al", "codopant": "Dy", "share": 50}, "added_cations_1e14_per_cm2": {"Al": 3.63, "Dy": 3.63}, "method": "Learned potentials made this structure. NEP89 quenched the two films, and PET-MAD relaxed them, and then, with every mass set to 25 u, melted the middle of the stack at 5000 K, held it at 3200 K for 4.5 ps, cooled it to 1400 K in 9 ps and then to 100 K, and relaxed it. r²SCAN in our DFT code at 500 eV (PAW, Γ point, dipole correction) then relaxed it for up to 12 steps, towards 0.12 eV/Å. Atoms tagged 0 stayed where the potentials put them, and those tagged 2 moved as one body. The undoped stacks' and crystalline oxides' values were calculated beforehand in our DFT code, with the same PAW files. A threshold shift is the vacuum step of a blank, which is the same stack with a layer of HfO₂, less this stack's. The learned potential is poor for open 4f shells, so it melted Y in place of Dy, and only the DFT relaxation tells the two apart. There Dy is trivalent, with its 4f electrons held in the core, so their levels are left out of the gap.", "check_against_measurements": "This method missed its check: for six elements, differences between mean shifts were 0.32 V off, where 0.25 was allowed and predicting no change gives 0.44. That supports a large change's direction, and not its size. The other quantities are unchecked. Measured with Al alone, in other stacks: +40 mV for each 10¹⁴/cm² (Suarez-Segovia et al., IEEE Electron Device Letters), and +0.12 V for 0.56 nm of its oxide (Zheng et al., IEEE Transactions on Electron Devices, 2022). Measured with Dy alone, in other stacks: about −0.25 V from a 1 nm cap, of which an unknown share reached the interface (Van Elshocht et al., Journal of Vacuum Science and Technology B 27, 209, 2009).", "limits": "There is no silicon channel, gate metal or fixed charge, and the layer was put at the interface by hand. The potentials have no explicit long-range electrostatics. PET-MAD's energies favour large dipoles more than r²SCAN's do, so it probably exaggerates differences between layers. The slab's free faces can set its gap. The melt's height is fixed by an assumed volume for each oxide, which the added thickness mostly repeats.", "note": "This is one small glass. Its step scatters from glass to glass by 0.6 to 1.2 V, depending on the layer, so only the mean of many is a prediction. A state's shares are as our DFT code divides it among the atoms, and another division would give other shares.", "caution": "Some of these results are doubtful; see the notes after them.", "zero_of_the_shifts": "The blank only adds HfO₂ to HfO₂, which should shift nothing, yet its vacuum step lies 0.26 ± 0.05 V from that of the stack with no layer, for an unknown cause. So the zero of these shifts is unsure by about that much, and those from the blank were mostly more negative than the measured ones. This layer's mean shift is negative from the blank and positive from the stack with no layer, so the calculation doesn't show which way it moves a threshold.", "threshold_shift_of_all_cells_V": {"mean": -0.203, "standard_error": 0.077, "cells": 127, "mean_from_the_stack_with_no_layer": 0.067}, "r2SCAN": {"vacuum_step_hafnia_less_silica_eV": -1.26, "slab_gap_eV": 4.344, "highest_filled_state_shares": {"O": 0.95, "Si": 0.02, "Hf": 0.0, "Al": 0.01, "Dy": 0.01}, "lowest_empty_state_shares": {"O": 0.4, "Si": 0.0, "Hf": 0.6, "Al": 0.0, "Dy": 0.0}, "threshold_shift_V": 0.158, "largest_force_left_eV_per_angstrom": 0.04, "dopants": {"Al": {"effective_coordination_number": 4.2, "oxygen_bond_angstrom": 1.779, "share_of_its_oxygens_on_Si": 0.38, "share_of_its_oxygens_on_Hf": 0.46}, "Dy": {"effective_coordination_number": 5.11, "oxygen_bond_angstrom": 2.252, "share_of_its_oxygens_on_Si": 0.47, "share_of_its_oxygens_on_Hf": 0.53}}, "Si_O_Si_bridges": 43, "oxygens_on_one_Si": 10, "O_O_bonds": 0}, "structure_from_the_learned_potentials": {"cell_angstrom": [10.5, 10.5, 29.0], "elements": "O Si O Si O O Si Si O Si O Si O O O O Si O O O O Si Si O O O Si O O O O O Si O O O O Si O O O O Si O O Si Si Si O O O Si O O Si O O O O O O Si Si O O O O O Si Si Si Si O O O O O Hf O Hf O Hf O O O O Hf O O O Hf O O O Hf Hf O O O O O Hf O O O Hf O O O O O Hf Hf Hf Hf Hf Hf O O Hf O O O O Hf Hf O Hf O O Hf O Hf O O O O Hf Hf Hf O O O O O O O Al Dy O O Dy O O Dy O O Al Al O Al O Dy O", "tags": "11000111100000111010100001100110101010001001010000001100100111111111110012121112111122121221121111122122122212211212212221221212222211112212121111111111111111111111", "positions_angstrom": [[4.503, 9.362, 12.573], [7.338, 3.742, 11.037], [5.775, 4.204, 5.642], [0.482, 7.724, 6.285], [7.397, 4.171, 7.652], [2.688, 3.432, 10.014], [4.472, 0.222, 11.65], [5.697, 8.228, 12.418], [6.717, 3.639, 12.547], [7.151, 4.893, 6.205], [1.87, 5.605, 8.521], [2.647, 4.184, 8.531], [4.549, 8.046, 6.543], [10.038, 4.964, 7.517], [6.957, 2.714, 9.785], [9.121, 5.788, 12.596], [6.411, 6.615, 9.916], [0.224, 9.252, 5.741], [7.678, 7.615, 9.703], [6.677, 8.81, 7.656], [5.91, 0.943, 11.977], [1.114, 0.074, 6.194], [10.056, 5.0, 5.886], [2.691, 8.866, 8.446], [0.391, 0.531, 7.562], [10.33, 7.956, 11.748], [2.212, 2.001, 10.611], [0.072, 7.45, 7.861], [1.223, 1.496, 5.412], [10.267, 5.901, 10.068], [8.636, 0.879, 11.997], [8.544, 4.627, 5.381], [2.788, 9.835, 9.72], [0.797, 4.043, 5.405], [2.945, 3.957, 13.467], [3.434, 2.932, 5.696], [2.142, 0.843, 9.505], [5.918, 7.465, 7.174], [4.088, 4.281, 7.796], [10.306, 6.548, 5.403], [5.465, 5.14, 15.359], [8.363, 1.619, 7.747], [0.286, 5.98, 8.541], [0.808, 2.181, 11.53], [2.669, 10.062, 6.247], [7.27, 0.05, 11.639], [9.507, 0.617, 8.369], [7.537, 9.067, 9.002], [5.611, 6.534, 8.466], [2.092, 7.518, 6.233], [8.942, 9.605, 8.474], [4.738, 3.371, 6.599], [8.949, 3.352, 11.298], [9.859, 1.268, 9.771], [7.131, 2.637, 8.136], [1.788, 3.089, 7.659], [1.224, 5.728, 12.312], [5.706, 2.26, 7.37], [6.842, 6.506, 6.237], [7.079, 9.131, 12.419], [4.342, 10.222, 10.109], [9.672, 1.904, 11.201], [5.444, 6.772, 15.158], [6.96, 5.2, 10.436], [5.706, 7.124, 13.584], [5.5, 7.366, 11.044], [3.807, 1.422, 14.508], [2.144, 9.192, 11.001], [1.621, 4.924, 13.674], [10.314, 6.359, 11.672], [1.808, 2.898, 6.021], [3.081, 8.616, 6.881], [0.984, 0.921, 15.54], [2.007, 9.016, 23.615], [0.177, 0.269, 18.068], [5.508, 9.013, 23.611], [7.611, 8.051, 18.273], [0.392, 6.602, 19.456], [9.01, 5.771, 19.843], [3.758, 2.616, 23.177], [8.853, 2.883, 15.958], [3.716, 1.296, 19.434], [0.7, 10.499, 13.168], [5.184, 7.655, 18.639], [3.76, 4.085, 21.786], [7.26, 4.084, 21.795], [5.388, 3.964, 17.489], [2.016, 6.572, 23.559], [2.212, 7.789, 19.312], [0.257, 4.088, 21.798], [7.257, 2.611, 23.182], [7.952, 0.704, 17.592], [5.648, 2.626, 16.008], [9.007, 6.572, 23.566], [3.798, 6.516, 19.456], [0.043, 1.63, 19.534], [5.622, 10.028, 16.626], [10.391, 8.044, 18.243], [2.038, 5.298, 19.93], [2.011, 3.764, 23.607], [7.262, 1.359, 21.595], [4.418, 1.006, 16.326], [3.766, 6.614, 21.601], [0.25, 1.362, 21.6], [0.415, 5.253, 17.958], [5.51, 5.203, 22.083], [0.255, 9.334, 21.801], [7.261, 6.612, 21.604], [9.048, 5.608, 15.99], [3.756, 9.334, 21.794], [9.006, 3.763, 23.615], [9.175, 4.16, 17.503], [2.009, 3.906, 18.25], [3.759, 7.865, 23.188], [1.628, 9.389, 18.208], [0.257, 7.867, 23.194], [9.008, 5.204, 22.091], [2.007, 0.088, 19.981], [5.509, 1.32, 23.547], [7.258, 7.864, 23.191], [3.757, 1.359, 21.595], [0.338, 2.781, 17.673], [7.26, 9.331, 21.797], [5.509, 6.57, 23.56], [9.611, 1.02, 16.504], [0.256, 2.616, 23.185], [5.692, 2.579, 18.903], [5.509, 10.448, 22.078], [0.26, 6.614, 21.609], [9.006, 9.015, 23.619], [2.006, 10.451, 22.084], [5.505, 3.762, 23.608], [7.143, 6.447, 19.393], [5.482, 0.251, 19.934], [3.724, 5.146, 17.919], [3.527, 2.597, 17.573], [2.006, 1.324, 23.552], [9.006, 10.451, 22.085], [7.301, 1.283, 19.357], [2.011, 5.204, 22.085], [5.483, 5.422, 20.004], [9.004, 1.321, 23.558], [3.306, 0.068, 17.834], [1.998, 2.617, 19.722], [4.066, 7.449, 15.623], [3.284, 1.419, 11.795], [7.103, 10.21, 10.06], [2.393, 7.497, 15.195], [4.986, 3.37, 13.967], [1.831, 5.866, 14.967], [1.671, 8.406, 13.888], [8.846, 4.416, 14.14], [9.013, 0.317, 20.069], [6.626, 7.502, 16.02], [8.948, 7.758, 16.533], [9.59, 9.645, 15.551], [0.452, 3.79, 14.003], [6.07, 8.546, 17.39], [0.786, 9.743, 14.867], [7.172, 4.938, 17.961], [1.075, 8.984, 12.32], [1.656, 8.739, 16.278], [1.737, 1.884, 13.76], [8.82, 2.805, 19.214]]}, "structure_after_r2SCAN": {"cell_angstrom": [10.5, 10.5, 29.0], "elements": "O Si O Si O O Si Si O Si O Si O O O O Si O O O O Si Si O O O Si O O O O O Si O O O O Si O O O O Si O O Si Si Si O O O Si O O Si O O O O O O Si Si O O O O O Si Si Si Si O O O O O Hf O Hf O Hf O O O O Hf O O O Hf O O O Hf Hf O O O O O Hf O O O Hf O O O O O Hf Hf Hf Hf Hf Hf O O Hf O O O O Hf Hf O Hf O O Hf O Hf O O O O Hf Hf Hf O O O O O O O Al Dy O O Dy O O Dy O O Al Al O Al O Dy O", "tags": "11000111100000111010100001100110101010001001010000001100100111111111110012121112111122121221121111122122122212211212212221221212222211112212121111111111111111111111", "positions_angstrom": [[4.449, 9.385, 12.548], [7.311, 3.756, 11.017], [5.775, 4.204, 5.642], [0.482, 7.724, 6.285], [7.397, 4.171, 7.652], [2.694, 3.449, 10.009], [4.431, 0.248, 11.637], [5.636, 8.25, 12.37], [6.699, 3.649, 12.53], [7.151, 4.893, 6.205], [1.87, 5.605, 8.521], [2.647, 4.184, 8.531], [4.549, 8.046, 6.543], [10.038, 4.964, 7.517], [6.936, 2.72, 9.776], [9.019, 5.829, 12.504], [6.401, 6.635, 9.908], [0.224, 9.252, 5.741], [7.683, 7.612, 9.696], [6.677, 8.81, 7.656], [5.871, 0.963, 11.962], [1.114, 0.074, 6.194], [10.056, 5.0, 5.886], [2.691, 8.866, 8.446], [0.391, 0.531, 7.562], [10.254, 7.97, 11.585], [2.188, 2.018, 10.58], [0.072, 7.45, 7.861], [1.223, 1.496, 5.412], [10.206, 5.847, 10.028], [8.579, 0.908, 11.998], [8.544, 4.627, 5.381], [2.781, 9.861, 9.696], [0.797, 4.043, 5.405], [2.823, 3.965, 13.431], [3.434, 2.932, 5.696], [2.13, 0.864, 9.471], [5.918, 7.465, 7.174], [4.088, 4.281, 7.796], [10.306, 6.548, 5.403], [5.304, 5.119, 15.248], [8.363, 1.619, 7.747], [0.286, 5.98, 8.541], [0.782, 2.221, 11.476], [2.669, 10.062, 6.247], [7.226, 0.061, 11.635], [9.507, 0.617, 8.369], [7.537, 9.067, 9.002], [5.611, 6.534, 8.466], [2.092, 7.518, 6.233], [8.942, 9.605, 8.474], [4.738, 3.371, 6.599], [8.918, 3.357, 11.277], [9.837, 1.24, 9.784], [7.131, 2.637, 8.136], [1.788, 3.089, 7.659], [1.133, 5.738, 12.248], [5.706, 2.26, 7.37], [6.842, 6.506, 6.237], [7.023, 9.147, 12.426], [4.328, 10.257, 10.091], [9.641, 1.906, 11.196], [5.287, 6.748, 15.037], [6.907, 5.209, 10.437], [5.605, 7.086, 13.472], [5.461, 7.433, 10.972], [3.702, 1.404, 14.369], [2.13, 9.216, 10.969], [1.483, 4.911, 13.607], [10.232, 6.371, 11.601], [1.808, 2.898, 6.021], [3.081, 8.616, 6.881], [0.847, 0.908, 15.417], [1.806, 9.002, 23.431], [-0.018, 0.258, 17.897], [5.306, 9.0, 23.427], [7.443, 8.045, 18.131], [0.201, 6.586, 19.272], [8.816, 5.754, 19.646], [3.557, 2.602, 22.993], [8.685, 2.892, 15.786], [3.542, 1.29, 19.258], [0.588, 10.519, 13.032], [5.01, 7.61, 18.463], [3.559, 4.072, 21.602], [7.058, 4.07, 21.611], [5.186, 3.97, 17.327], [1.815, 6.559, 23.375], [2.02, 7.769, 19.129], [0.056, 4.075, 21.614], [7.056, 2.598, 22.997], [7.777, 0.711, 17.406], [5.508, 2.617, 15.869], [8.806, 6.558, 23.382], [3.601, 6.494, 19.278], [-0.158, 1.616, 19.359], [5.467, 10.004, 16.479], [10.197, 8.045, 18.084], [1.846, 5.28, 19.75], [1.81, 3.75, 23.423], [7.06, 1.345, 21.411], [4.284, 0.999, 16.188], [3.564, 6.6, 21.417], [0.049, 1.349, 21.416], [0.224, 5.238, 17.789], [5.309, 5.189, 21.899], [0.054, 9.32, 21.617], [7.059, 6.598, 21.42], [8.849, 5.61, 15.847], [3.555, 9.32, 21.61], [8.804, 3.749, 23.431], [8.982, 4.164, 17.342], [1.814, 3.886, 18.066], [3.558, 7.851, 23.004], [1.442, 9.392, 18.062], [0.056, 7.853, 23.01], [8.806, 5.19, 21.907], [1.806, 0.073, 19.804], [5.308, 1.306, 23.363], [7.056, 7.85, 23.007], [3.555, 1.345, 21.411], [0.126, 2.762, 17.507], [7.058, 9.317, 21.612], [5.308, 6.556, 23.376], [9.436, 1.025, 16.331], [0.055, 2.602, 23.001], [5.456, 2.534, 18.72], [5.307, 10.434, 21.894], [0.058, 6.601, 21.425], [8.804, 9.001, 23.435], [1.805, 10.437, 21.9], [5.304, 3.748, 23.424], [6.942, 6.424, 19.218], [5.291, 0.22, 19.751], [3.519, 5.139, 17.741], [3.329, 2.599, 17.363], [1.804, 1.31, 23.368], [8.805, 10.438, 21.9], [7.114, 1.263, 19.172], [1.809, 5.191, 21.901], [5.281, 5.393, 19.819], [8.802, 1.307, 23.374], [3.133, 0.063, 17.674], [1.811, 2.602, 19.536], [3.899, 7.425, 15.454], [3.251, 1.448, 11.761], [7.086, 10.209, 10.058], [2.217, 7.489, 15.075], [4.881, 3.35, 13.854], [1.632, 5.86, 14.902], [1.501, 8.387, 13.762], [8.681, 4.406, 14.008], [8.812, 0.3, 19.883], [6.462, 7.48, 15.897], [8.779, 7.773, 16.373], [9.432, 9.651, 15.376], [0.309, 3.776, 13.889], [5.91, 8.533, 17.256], [0.637, 9.739, 14.727], [6.975, 4.902, 17.8], [0.97, 9.002, 12.2], [1.497, 8.74, 16.14], [1.633, 1.891, 13.685], [8.616, 2.793, 19.053]]}, "notes_on_the_results": {"known_limit": "Where our DFT code holds a lanthanide's 4f shell in the core, it uses pslibrary's PAW files with an added f projector. That projector was set by agreement with VASP, so a repeat in VASP isn't wholly independent. "}, "run_times": ["melt and quench of 2 cells with the learned potential PET-MAD, 64 runs (164 atoms): 2,225 to 6,183 s each on 4 vCPUs (AMD EPYC, Intel Xeon).", "r²SCAN relaxation in our DFT code, 128 runs (164 atoms): 113 to 864 s each on 16 vCPUs (AMD EPYC, Intel Xeon).", "HSE06 single point in our DFT code, 4 runs (164 atoms): 510 to 821 s each on 16 vCPUs (AMD EPYC, Intel Xeon)."]}